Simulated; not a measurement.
{"formula": "MgCl2·6H2O", "space_group": "C2/m", "property": "orbital make-up of the electronic states", "method": {"name": "r²SCAN+rVV10, with Löwdin's projections of the states", "program": "our DFT code", "known_error": "In our tests on 61 crystals, our DFT code and VASP agreed within 0.05 eV on a centre and 1 point on a share nine times in ten, but another choice of orbitals often changes a share by 10 to 60% of itself, and typically moves a centre by 0.1 eV, or by 0.3 for an early metal's d and 0.7 for a metal's p."}, "notes": ["Our DFT code projects the states on free atoms' orbitals, made orthogonal by Löwdin's method, and our own script averages over energy, so counts and shares are approximate.", "A shell's centre is the mean energy of the middle 80% of its filled states, over all its element's atoms, and its marks are the means around their 10% and 90% points. Its count includes its share of the bonds, so a formally empty shell has one too.", "What a shell has below the lowest energy that is counted, as in the 2s bands of N, O and F, is left out, so its count can be short.", "Energies are from the valence-band top, and states are counted down to −12 eV. A shell may have gaps between its marks, so its centre is a mean and needn't be a level. Weight in a distant band can pull a mark far out, and the centre too.", "The shares of the highest filled and the lowest empty state are means over any states that are degenerate with them. Those within 0.3 eV can differ, since a flatter band nearby can outweigh that state.", "The remaining notes are on the crystal's structure and ground state.", "In a crystal of molecules, the gap in r²SCAN+rVV10 was typically 35 to 45% narrower than by G₀W₀ in our tests."], "caution": "Some of these results are doubtful; see the notes after them.", "structure": {"cell": {"a": 9.791, "b": 6.789, "c": 6.079, "beta": 93.02}, "sites": [["Mg", "2a", 0, 0, 0], ["O", "4i", 0.201, 0, 0.1098], ["O", "8j", 0.0455, 0.2178, 0.78], ["H", "4i", 0.2395, 0, 0.2609], ["H", "4i", 0.2761, 0, 0.0128], ["H", "8j", 0.0232, 0.307, 0.2862], ["H", "8j", 0.1192, 0.2053, 0.6804], ["Cl", "4i", 0.3121, 0, 0.6065]], "relaxed_in": "r²SCAN+rVV10", "starting_structure": "a measured one from the Crystallography Open Database"}, "values": {"filled_shells": {"O 2p": {"electrons_per_atom": 5.1, "centre_eV": -3.76, "lower_mark_eV": -7.2, "upper_mark_eV": -0.9}, "H 1s": {"electrons_per_atom": 0.4, "centre_eV": -6.65, "lower_mark_eV": -7.4, "upper_mark_eV": -3.1}, "Cl 3p": {"electrons_per_atom": 5.6, "centre_eV": -0.56, "lower_mark_eV": -1.4, "upper_mark_eV": -0.2}}, "shares_within_0.3_eV_of_the_valence_band_top_percent": {"Cl 3p": 90, "O 2p": 8, "H 1s": 1, "the rest": 1}, "shares_within_0.3_eV_of_the_conduction_band_bottom_percent": {"H 1s": 53, "O 2p": 3, "Cl 3p": 1, "the rest": 43}, "shares_of_the_highest_filled_state_percent": {"Cl 3p": 93, "O 2p": 6, "H 1s": 1}, "shares_of_the_lowest_empty_state_percent": {"H 1s": 54, "O 2p": 2, "the rest": 44}}, "ground_state": {"method": "r²SCAN+rVV10", "program": "our DFT code", "energy_above_hull_meV_per_atom": 1, "magnetic_order": "none"}, "notes_on_the_results": {"notes": ["The rest of the states lies in shells that aren't named, such as most elements' outer s, or in no orbital, as between the atoms. At the conduction-band bottom it is so large that the named shells are a poor description. Most metals' empty p shells aren't projected on, so their neighbours' counts and shares take in part of that weight."]}, "run_times": {"this_property": ["Our DFT code, r²SCAN+rVV10 single point with density of states (21 atoms, 100 k-points, 900-point k-mesh for the density of states): 17 s on 16 vCPUs (AMD EPYC)."]}}